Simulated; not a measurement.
{"material": "amorphous SiO₂/largely crystalline HfO₂ with an oxide layer of Ge", "family": "dipole layers between amorphous silica and largely crystalline hafnia", "design": {"dopant": "Ge", "codopant": null, "share": 50}, "added_cations_1e14_per_cm2": {"Ge": 7.26}, "method": "Learned potentials made this structure. NEP89 quenched the two films, and PET-MAD relaxed them, and then, with every mass set to 25 u, melted the middle of the stack at 5000 K, held it at 3200 K for 4.5 ps, cooled it to 1400 K in 9 ps and then to 100 K, and relaxed it. r²SCAN at 500 eV (PAW, Γ point, dipole correction) then relaxed it for up to 12 steps, towards 0.12 eV/Å. Atoms tagged 0 stayed where the potentials put them, and those tagged 2 moved as one body. The undoped stacks' and crystalline oxides' values were calculated beforehand in the DFT code, with the same PAW files. A threshold shift is the vacuum step of a blank, which is the same stack with a layer of HfO₂, less this stack's.", "check_against_measurements": "This method missed its check: for six elements, differences between mean shifts were 0.32 V off, where 0.25 was allowed and predicting no change gives 0.44. That supports a large change's direction, and not its size. The other quantities are unchecked. No measured shift was compared for Ge.", "limits": "There is no silicon channel, gate metal or fixed charge, and the layer was put at the interface by hand. The potentials have no explicit long-range electrostatics. PET-MAD's energies favour large dipoles more than r²SCAN's do, so it probably exaggerates differences between layers. The slab's free faces can set its gap. The melt's height is fixed by an assumed volume for each oxide, which the added thickness mostly repeats.", "note": "This is one small glass. Its step scatters from glass to glass by 0.6 to 1.2 V, depending on the layer, so only the mean of many is a prediction. A state's shares are as the DFT code divides it among the atoms, and another division would give other shares.", "zero_of_the_shifts": "The blank only adds HfO₂ to HfO₂, which should shift nothing, yet its vacuum step lies 0.26 ± 0.05 V from that of the stack with no layer, for an unknown cause. So the zero of these shifts is unsure by about that much, and those from the blank were mostly more negative than the measured ones.", "threshold_shift_of_all_cells_V": {"mean": 0.011, "standard_error": 0.078, "cells": 122, "mean_from_the_stack_with_no_layer": 0.277}, "r2SCAN": {"vacuum_step_hafnia_less_silica_eV": -0.102, "slab_gap_eV": 2.812, "highest_filled_state_shares": {"O": 0.95, "Si": 0.0, "Hf": 0.05, "Ge": 0.0}, "lowest_empty_state_shares": {"O": 0.58, "Si": 0.04, "Hf": 0.02, "Ge": 0.35}, "threshold_shift_V": -1.524, "largest_force_left_eV_per_angstrom": 0.059, "dopants": {"Ge": {"effective_coordination_number": 4.03, "oxygen_bond_angstrom": 1.766, "share_of_its_oxygens_on_Si": 0.12, "share_of_its_oxygens_on_Hf": 0.6}}, "Si_O_Si_bridges": 45, "oxygens_on_one_Si": 6, "O_O_bonds": 0}, "structure_from_the_learned_potentials": {"cell_angstrom": [10.5, 10.5, 29.0], "elements": "O Si O O O O O O O O O O O Si Si Si O O Si Si O O O O Si Si O Si Si O Si O Si O O O O Si O Si Si O O O Si O O O O O Si O O O O O O O Si O Si O Si O O Si Si Si Si O O O O Hf O O O Hf O O O Hf O O Hf O O Hf Hf O O Hf O O O O Hf O O O O Hf Hf O Hf O Hf Hf O Hf O O O Hf O O Hf O O Hf O O O Hf Hf O Hf O O O O Hf Hf O O Hf O O O O O Hf O O Ge O Ge Ge O O O O Ge O O O Ge O Ge O O Ge Ge O O O O O", "tags": "100110001110111100110010000011100110110001111101011010011110000111001100121121222111221122211111122121222221211212221121221121112212211221112221111111111111111111111111", "positions_angstrom": [[8.063, 9.204, 11.953], [8.002, 7.991, 5.961], [7.133, 3.147, 7.332], [7.776, 6.691, 9.446], [0.726, 4.441, 9.474], [8.863, 3.274, 5.424], [6.727, 7.056, 5.574], [1.797, 2.548, 8.411], [9.573, 6.935, 11.955], [3.934, 5.296, 12.366], [2.129, 6.334, 10.746], [3.029, 1.208, 6.497], [0.131, 9.293, 12.309], [6.608, 9.707, 11.551], [9.676, 2.825, 11.834], [2.607, 6.222, 12.276], [7.755, 9.486, 5.299], [6.931, 1.698, 5.075], [4.624, 4.44, 11.122], [3.993, 9.025, 12.22], [6.109, 5.636, 7.707], [7.339, 0.576, 7.435], [8.061, 2.775, 11.97], [2.779, 5.827, 8.313], [5.842, 5.8, 6.12], [6.678, 1.872, 8.202], [9.803, 2.257, 7.88], [6.895, 0.259, 5.877], [4.757, 9.063, 9.404], [0.647, 5.692, 16.477], [10.192, 5.73, 12.819], [10.271, 7.116, 8.092], [10.006, 3.238, 6.561], [3.759, 10.244, 13.228], [5.406, 3.129, 11.638], [5.298, 10.439, 5.879], [5.725, 5.32, 10.334], [6.704, 2.194, 11.337], [10.113, 4.796, 7.007], [2.876, 5.554, 6.713], [8.895, 7.682, 8.751], [6.999, 2.064, 9.75], [10.413, 1.905, 12.892], [6.15, 9.714, 9.973], [9.474, 8.5, 11.538], [3.9, 8.878, 15.451], [8.03, 8.326, 7.546], [3.337, 4.088, 10.192], [1.516, 6.285, 6.128], [0.231, 1.001, 17.12], [4.374, 10.348, 14.771], [4.183, 9.732, 8.045], [6.411, 0.747, 12.001], [0.881, 2.665, 5.912], [4.234, 6.1, 5.989], [9.472, 8.629, 9.92], [5.568, 8.666, 12.281], [3.641, 9.17, 10.645], [2.193, 5.125, 9.633], [3.01, 3.944, 6.519], [10.464, 6.344, 6.668], [6.355, 4.455, 5.305], [4.367, 0.51, 7.082], [10.082, 4.371, 11.989], [10.208, 2.256, 10.398], [6.214, 6.315, 9.157], [2.219, 2.569, 6.831], [7.271, 3.165, 5.719], [0.341, 2.871, 9.068], [5.138, 7.529, 9.14], [9.401, 7.14, 5.662], [5.075, 1.674, 7.985], [6.056, 6.274, 15.534], [9.175, 10.112, 23.497], [1.094, 8.154, 15.407], [2.534, 10.332, 17.884], [5.675, 8.648, 22.104], [7.542, 10.05, 15.861], [2.175, 0.871, 21.917], [2.176, 3.396, 22.105], [7.426, 0.905, 23.873], [9.718, 8.906, 19.728], [4.164, 3.954, 16.112], [7.604, 4.561, 19.693], [7.424, 7.53, 22.393], [3.924, 6.156, 23.864], [0.447, 2.397, 20.327], [2.108, 1.376, 16.419], [2.176, 10.113, 23.498], [3.926, 8.964, 23.925], [9.173, 0.866, 21.914], [5.544, 0.82, 19.824], [7.18, 2.034, 20.13], [5.35, 2.054, 18.22], [3.589, 7.566, 20.264], [7.822, 9.725, 19.531], [7.132, 3.04, 18.261], [3.926, 0.906, 23.868], [2.176, 8.646, 22.106], [6.992, 3.561, 16.215], [5.676, 6.122, 21.912], [3.918, 3.486, 18.679], [3.925, 2.281, 22.398], [9.175, 3.391, 22.108], [5.676, 4.865, 23.494], [7.422, 3.716, 23.923], [3.924, 7.532, 22.395], [0.016, 0.186, 13.742], [7.424, 8.964, 23.92], [3.692, 8.856, 18.677], [3.946, 2.178, 20.298], [0.427, 3.713, 23.923], [0.493, 5.093, 19.511], [5.676, 10.114, 23.497], [9.177, 8.643, 22.105], [0.423, 6.154, 23.873], [9.649, 3.867, 19.926], [5.672, 4.65, 18.096], [9.179, 6.115, 21.912], [2.033, 0.939, 19.712], [2.17, 6.12, 21.914], [3.926, 3.715, 23.923], [4.004, 4.94, 20.095], [2.178, 6.139, 19.754], [0.425, 7.526, 22.399], [7.338, 7.325, 20.168], [5.937, 5.778, 19.85], [0.531, 7.513, 20.331], [0.426, 8.962, 23.925], [7.425, 6.157, 23.865], [9.915, 8.244, 17.796], [2.175, 4.864, 23.496], [7.424, 2.278, 22.399], [5.526, 9.797, 18.403], [7.818, 1.196, 17.153], [0.426, 2.278, 22.397], [5.675, 3.398, 22.103], [9.542, 3.205, 15.454], [8.165, 8.313, 14.851], [0.475, 10.267, 19.826], [5.678, 0.872, 21.916], [9.176, 4.863, 23.497], [0.423, 0.903, 23.869], [2.342, 2.373, 18.258], [5.723, 4.698, 16.241], [5.982, 10.273, 14.771], [6.746, 8.494, 18.855], [0.713, 7.466, 17.02], [7.333, 8.38, 17.149], [8.532, 5.853, 16.733], [1.567, 0.321, 14.776], [1.704, 3.316, 15.723], [9.671, 4.889, 15.789], [2.748, 5.047, 17.951], [3.056, 7.756, 12.934], [3.107, 6.125, 15.22], [2.715, 7.762, 14.896], [9.424, 5.655, 14.231], [7.586, 7.083, 15.906], [9.046, 0.497, 15.028], [3.715, 10.208, 20.124], [2.5, 4.754, 16.226], [9.386, 1.92, 16.68], [5.411, 7.291, 18.544], [1.3, 5.922, 13.162], [9.208, 3.161, 18.078], [2.145, 7.511, 18.029], [3.938, 1.086, 15.624]]}, "structure_after_r2SCAN": {"cell_angstrom": [10.5, 10.5, 29.0], "elements": "O Si O O O O O O O O O O O Si Si Si O O Si Si O O O O Si Si O Si Si O Si O Si O O O O Si O Si Si O O O Si O O O O O Si O O O O O O O Si O Si O Si O O Si Si Si Si O O O O Hf O O O Hf O O O Hf O O Hf O O Hf Hf O O Hf O O O O Hf O O O O Hf Hf O Hf O Hf Hf O Hf O O O Hf O O Hf O O Hf O O O Hf Hf O Hf O O O O Hf Hf O O Hf O O O O O Hf O O Ge O Ge Ge O O O O Ge O O O Ge O Ge O O Ge Ge O O O O O", "tags": "100110001110111100110010000011100110110001111101011010011110000111001100121121222111221122211111122121222221211212221121221121112212211221112221111111111111111111111111", "positions_angstrom": [[8.032, 9.222, 11.902], [8.002, 7.991, 5.961], [7.133, 3.147, 7.332], [7.785, 6.685, 9.443], [0.744, 4.458, 9.45], [8.863, 3.274, 5.424], [6.727, 7.056, 5.574], [1.797, 2.548, 8.411], [9.678, 7.111, 11.998], [3.943, 5.334, 12.373], [2.14, 6.35, 10.755], [3.029, 1.208, 6.497], [0.116, 9.549, 12.185], [6.576, 9.746, 11.564], [9.683, 2.968, 11.835], [2.605, 6.247, 12.297], [7.755, 9.486, 5.299], [6.931, 1.698, 5.075], [4.627, 4.466, 11.142], [3.953, 9.05, 12.244], [6.109, 5.636, 7.707], [7.339, 0.576, 7.435], [8.075, 2.803, 11.97], [2.779, 5.827, 8.313], [5.842, 5.8, 6.12], [6.678, 1.872, 8.202], [9.803, 2.257, 7.88], [6.895, 0.259, 5.877], [4.738, 9.07, 9.422], [0.529, 5.779, 16.536], [10.183, 5.827, 12.812], [10.271, 7.116, 8.092], [10.006, 3.238, 6.561], [3.683, 10.287, 13.223], [5.419, 3.164, 11.66], [5.298, 10.439, 5.879], [5.724, 5.331, 10.332], [6.714, 2.229, 11.347], [10.113, 4.796, 7.007], [2.876, 5.554, 6.713], [8.895, 7.682, 8.751], [6.987, 2.095, 9.749], [10.506, 2.197, 12.948], [6.108, 9.756, 9.986], [9.492, 8.638, 11.505], [3.876, 8.92, 15.441], [8.03, 8.326, 7.546], [3.343, 4.101, 10.208], [1.516, 6.285, 6.128], [0.069, 1.058, 17.069], [4.293, 10.418, 14.78], [4.183, 9.732, 8.045], [6.405, 0.788, 12.006], [0.881, 2.665, 5.912], [4.234, 6.1, 5.989], [9.462, 8.678, 9.878], [5.534, 8.722, 12.309], [3.617, 9.16, 10.655], [2.205, 5.139, 9.647], [3.01, 3.944, 6.519], [10.464, 6.344, 6.668], [6.355, 4.455, 5.305], [4.367, 0.51, 7.082], [9.97, 4.549, 11.871], [10.203, 2.322, 10.416], [6.217, 6.323, 9.159], [2.219, 2.569, 6.831], [7.271, 3.165, 5.719], [0.344, 2.886, 9.071], [5.154, 7.544, 9.142], [9.401, 7.14, 5.662], [5.075, 1.674, 7.985], [5.856, 6.352, 15.685], [9.017, 10.23, 23.664], [1.068, 8.201, 15.49], [2.445, 10.419, 17.985], [5.516, 8.767, 22.27], [7.515, 10.175, 15.782], [2.017, 0.99, 22.084], [2.017, 3.515, 22.272], [7.267, 1.024, 24.039], [9.634, 8.983, 19.785], [4.018, 4.003, 16.335], [7.422, 4.698, 19.853], [7.266, 7.648, 22.56], [3.765, 6.274, 24.031], [0.292, 2.531, 20.488], [2.016, 1.392, 16.516], [2.017, 10.232, 23.665], [3.768, 9.082, 24.091], [9.015, 0.984, 22.08], [5.351, 0.966, 20.004], [7.029, 2.134, 20.274], [5.202, 2.176, 18.379], [3.491, 7.645, 20.42], [7.802, 9.804, 19.56], [6.967, 3.168, 18.439], [3.767, 1.024, 24.035], [2.017, 8.765, 22.273], [6.851, 3.668, 16.395], [5.517, 6.241, 22.078], [3.74, 3.601, 18.804], [3.766, 2.399, 22.564], [9.016, 3.51, 22.275], [5.517, 4.984, 23.66], [7.264, 3.834, 24.09], [3.765, 7.651, 22.562], [0.031, 0.392, 13.673], [7.266, 9.082, 24.087], [3.579, 8.96, 18.852], [3.767, 2.311, 20.452], [0.268, 3.831, 24.09], [0.332, 5.203, 19.695], [5.518, 10.233, 23.664], [9.018, 8.761, 22.272], [0.264, 6.272, 24.04], [9.471, 4.013, 20.149], [5.513, 4.776, 18.26], [9.02, 6.234, 22.079], [1.885, 1.072, 19.875], [2.011, 6.239, 22.081], [3.767, 3.834, 24.09], [3.824, 5.046, 20.228], [2.018, 6.248, 19.914], [0.266, 7.645, 22.565], [7.131, 7.476, 20.318], [5.725, 5.946, 19.995], [0.417, 7.622, 20.484], [0.267, 9.081, 24.091], [7.266, 6.275, 24.031], [9.826, 8.306, 17.86], [2.016, 4.983, 23.663], [7.266, 2.397, 22.565], [5.406, 9.923, 18.644], [7.756, 1.29, 17.126], [0.267, 2.396, 22.564], [5.516, 3.516, 22.269], [9.412, 3.342, 15.619], [7.963, 8.334, 14.863], [0.362, 10.373, 19.89], [5.519, 0.99, 22.083], [9.017, 4.982, 23.664], [0.264, 1.022, 24.035], [2.194, 2.437, 18.365], [5.566, 4.782, 16.409], [5.9, 10.396, 14.766], [6.644, 8.625, 18.938], [0.644, 7.544, 17.102], [7.179, 8.541, 17.202], [8.398, 5.992, 16.747], [1.476, 0.333, 14.858], [1.596, 3.343, 15.825], [9.538, 5.045, 15.812], [2.541, 5.131, 18.077], [3.038, 7.77, 12.955], [3.015, 6.136, 15.302], [2.679, 7.783, 14.982], [9.392, 5.7, 14.202], [7.37, 7.209, 16.005], [8.901, 0.428, 14.696], [3.544, 10.323, 20.287], [2.346, 4.797, 16.347], [9.292, 2.139, 16.914], [5.277, 7.429, 18.618], [1.297, 5.909, 13.164], [9.062, 3.26, 18.303], [2.038, 7.605, 18.163], [3.822, 1.138, 15.645]]}, "run_times": ["melt and quench of 2 cells with the learned potential PET-MAD, 64 runs (168 atoms): 2,081 to 5,471 s each on 4 vCPUs (AMD EPYC, Intel Xeon).", "r²SCAN relaxation, 127 runs (168 atoms): 105 to 749 s each on 16 vCPUs (AMD EPYC, Intel Xeon).", "HSE06 single point, 4 runs (168 atoms): 431 to 1,491 s each on 16 vCPUs (AMD EPYC, Intel Xeon)."]}